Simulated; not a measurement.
{"formula": "LaAuO", "space_group": "P4/nmm", "property": "Seebeck coefficient against doping and temperature", "of": {"carriers": "electrons"}, "method": {"name": "Boltzmann equation at a constant relaxation time, on HSE06's bands with spin–orbit coupling, as our own script fitted them to its levels and r²SCAN's", "program": "The DFT code and BoltzTraP2 26.3.1", "known_error": "In our tests on 16 doped crystals with gaps under 1 eV in r²SCAN, it missed 66 measured coefficients by 20 μV/K in the median, and nine in ten by under 70."}, "notes": ["BoltzTraP2 interpolated the bands from 425 k-points that symmetry leaves distinct, and misses further points near the edges by about 1 meV.", "The undoped values hang on the gap, and the coefficient above all on the assumption that electrons and holes have the same relaxation time. At 300 K they hold only for a perfect crystal, since a real one's defects can outnumber so few carriers.", "Each mass is that of one parabolic band with as many electrons and the same conductivity or Seebeck coefficient. Those are of the electrons alone, and count the undoped crystal's own among them.", "While one sign of carrier conducts, the coefficient depends on how the relaxation time changes with energy, and not on its length. The second set of values has scattering in proportion to the density of states, which in doped crystals missed measurements by more, nearly always falling short, and sometimes had the wrong sign.", "The highest power factor is sought among the dopings of 10¹⁷ to 10²¹ per cm³ that give the coefficient the carriers' own sign, and leave the Fermi level within 0.5 eV of the gap.", "Doping only moves the Fermi level in the static crystal's bands, which is crude at 10²¹ per cm³. Phonon drag and polarons are left out, and whether the crystal can be so doped or so heated isn't calculated."], "caution": "Some of these results are doubtful; see the notes after them.", "values": {"net_doping_per_cm3": [1e+18, 1e+19, 1e+20, 1e+21], "seebeck_coefficient_microvolt_per_K": {"300 K": [-518, -322, -126, -14], "600 K": [-227, -332, -181, -29], "900 K": [-151, -194, -203, -45]}, "seebeck_coefficient_with_scattering_by_density_of_states_microvolt_per_K": {"300 K": [-506, -311, -119, -6], "600 K": [-263, -330, -171, -14], "900 K": [-220, -240, -193, -24]}, "seebeck_coefficient_by_axis_microvolt_per_K": {"a": {"300 K": [-520, -322, -126, -14], "600 K": [-384, -360, -181, -29], "900 K": [-256, -271, -208, -44]}, "c": {"300 K": [-145, -251, -101, -37], "600 K": [460, 478, -104, -73], "900 K": [365, 379, 283, -103]}}, "conductivity_over_relaxation_time_1e18_per_ohm_m_s": {"300 K": [0.1, 1.0, 11, 80], "600 K": [0.58, 1.2, 11, 79], "900 K": [2.7, 3.1, 11, 77]}, "conductivity_over_relaxation_time_by_axis_1e18_per_ohm_m_s": {"a": {"300 K": [0.16, 1.6, 16, 120], "600 K": [0.71, 1.8, 16, 120], "900 K": [3.4, 4.1, 16, 120]}, "c": {"300 K": [0.0019, 0.014, 0.09, 1.2], "600 K": [0.32, 0.13, 0.1, 1.3], "900 K": [1.4, 1.1, 0.31, 1.4]}}, "undoped_seebeck_coefficient_microvolt_per_K": {"300 K": -266, "600 K": -189, "900 K": -146}, "undoped_seebeck_coefficient_with_scattering_by_density_of_states_microvolt_per_K": {"300 K": -247, "600 K": -233, "900 K": -217}, "undoped_seebeck_coefficient_by_axis_microvolt_per_K": {"a": {"300 K": -658, "600 K": -377, "900 K": -254}, "c": {"300 K": 724, "600 K": 452, "900 K": 363}}, "undoped_conductivity_over_relaxation_time_1e18_per_ohm_m_s": {"300 K": 0.0087, "600 K": 0.54, "900 K": 2.7}, "undoped_conductivity_over_relaxation_time_by_axis_1e18_per_ohm_m_s": {"a": {"300 K": 0.0093, "600 K": 0.63, "900 K": 3.3}, "c": {"300 K": 0.0074, "600 K": 0.37, "900 K": 1.4}}, "undoped_carriers_of_each_sign_per_cm3": {"300 K": 5.5e+16, "600 K": 3.6e+18, "900 K": 1.9e+19}, "fermi_level_above_the_conduction_band_bottom_eV": {"300 K": [-0.1, -0.04, 0.05, 0.41], "600 K": [-0.16, -0.11, 0.03, 0.41], "900 K": [-0.16, -0.14, -0.01, 0.4]}, "conductivity_mass_in_electron_masses": {"300 K": [0.27, 0.27, 0.26, 0.35], "600 K": [0.26, 0.26, 0.26, 0.36], "900 K": [0.27, 0.27, 0.27, 0.36]}, "seebeck_mass_in_electron_masses": {"300 K": [1.2, 1.2, 1.0, 0.48], "600 K": [0.96, 0.95, 0.88, 0.49], "900 K": [0.81, 0.81, 0.77, 0.5]}, "highest_power_factor_over_relaxation_time_1e10_W_per_m_K2_s": {"300 K": 18, "600 K": 35, "900 K": 47}, "doping_at_that_power_factor_per_cm3": {"300 K": 6e+19, "600 K": 1e+20, "900 K": 2e+20}, "seebeck_coefficient_at_that_power_factor_microvolt_per_K": {"300 K": -163, "600 K": -171, "900 K": -164}, "gap_of_these_bands_eV": 0.34}, "structure": {"origin_choice": 2, "cell": {"a": 4.05, "c": 7.562}, "sites": [["La", "2c", 0.25, 0.25, 0.1633], ["Au", "2c", 0.25, 0.25, 0.587], ["O", "2a", 0.75, 0.25, 0]], "relaxed_in": "r²SCAN", "starting_structure": "a calculated one, made by putting other elements into a structure from the Materials Project or the Crystallography Open Database and relaxing it with the learned potential PET-OMat"}, "ground_state": {"method": "r²SCAN", "program": "dft", "energy_above_hull_meV_per_atom": 0, "magnetic_order": "none"}, "notes_on_the_results": {"notes": ["The bands are r²SCAN's, corrected by a fit to HSE06's own levels at 42 k-points. Near the edges the fit misses a point that is left out of it by about 5 meV, on average.", "The bands have a gap of 0.34 eV, against a gap of 0.45 eV in r²SCAN with spin–orbit coupling. HSE06 places f bands only roughly, so these results would be unreliable if the narrow f bands of La lay near a band edge, which this calculation doesn't tell.", "Within 0.3 eV of their bottom, the conduction bands have minima at M (one valley, shared by 2 bands). Valleys with a barrier of under 15 meV between them count as one.", "The undoped crystal's own electrons and holes change the coefficient by 10 μV/K or more up to 10¹⁹ per cm³ at 600 K and up to 10²⁰ at 900 K, and the second set's often at heavier doping and lower temperature too. Those values hang on the gap, and on giving electrons and holes the same relaxation time.", "The values without an axis are for grains of all orientations side by side. It can conduct under 5% as well along c as it does at best, so the coefficient there is of little use, and a few carriers of the other sign can set it.", "The remaining notes are on the crystal's structure and ground state.", "In r²SCAN, a gap as narrow as this crystal's is often half the real one, or less."]}, "run_times": {"this_property": ["r²SCAN+SOC single point with band energies, 5 runs (6 atoms, 150 k-points): from 12 s (bands at 108 k-points) to 28 s (bands at 142 k-points) on 16 vCPUs (Intel Xeon), summing to 84 s.", "r²SCAN+SOC single point with band energies, 2 runs (6 atoms, 150 k-points): 18 s (bands at 5 k-points) and 31 s (bands at 12 k-points) on 4 vCPUs (Intel Xeon).", "Gaussian-process model of a hybrid's correction to the bands, 3 runs: 1 to 2 s each on 4 vCPUs (AMD EPYC), summing to 5 s.", "HSE06+SOC single point with band energies, 2 runs (6 atoms, 75 k-points, light settings): 84 s (bands at 12 k-points) and 89 s (bands at 18 k-points) on 16 vCPUs (Intel Xeon).", "BoltzTraP2, band interpolation and Boltzmann transport (6 atoms, 4 bands, 425 irreducible k-points): 14 s on 4 vCPUs (AMD EPYC).", "BoltzTraP2, band interpolation and search for valleys (6 atoms, 4 bands, 425 irreducible k-points): 13 s on 4 vCPUs (AMD EPYC).", "Together these used 74 vCPU-minutes."]}}